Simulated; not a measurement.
{"formula": "KEuAg2Te4", "space_group": "P4mm", "property": "Bader charges", "method": {"name": "r²SCAN+rVV10, with Bader's analysis of the density", "program": "our DFT code", "known_error": "In our tests on over 100 crystals, our DFT code's and VASP's mean charges of an element differed by 0.01 e in the median, and by about 0.3 e at most, in perchlorates, where our DFT code's match a calculation with all the electrons."}, "notes": ["Sites are numbered by element in the order of the structure's list, and are given only where an element's atoms differ by 0.05 e or more.", "A Bader charge is not an oxidation state: in a salt it's usually smaller, and in an alloy it also counts how the atoms share the space.", "Our own script averages the atoms' charges, and gives any maximum of the density on a bond between two like atoms of a non-metal or metalloid to those atoms.", "Electrons between the atoms, as in an electride, count as an atom's unless the density has a maximum there.", "The values leave out spin–orbit coupling.", "The remaining notes are on the crystal's structure and ground state.", "r²SCAN puts Eu's filled 4f levels too high, which narrows the gap of a compound of divalent Eu or closes it, and its volume can be 5% too small."], "caution": "The crystal's structure or ground state is in some doubt; see the notes after the results.", "values": {"mean_charges_e": {"K": 0.79, "Ag": 0.09, "Eu": 1.42, "Te": -0.6}, "charges_of_unlike_sites_e": {"Te1": -0.89, "Te2": -0.68, "Te3": -0.41}, "mean_basin_volumes_Å3": {"K": 20.9, "Ag": 21.0, "Eu": 20.6, "Te": 36.7}}, "structure": {"cell": {"a": 4.458, "c": 11.588}, "sites": [["K", "1a", 0, 0, 0], ["Ag", "2c", 0.5, 0, 0.2739], ["Eu", "1b", 0.5, 0.5, 0.53], ["Te", "1a", 0, 0, 0.4416], ["Te", "1b", 0.5, 0.5, 0.1244], ["Te", "2c", 0.5, 0, 0.7484]], "relaxed_in": "r²SCAN+rVV10", "starting_structure": "a calculated one, made by putting other elements into a structure from the Materials Project or the Crystallography Open Database and relaxing it with the learned potential PET-OMat"}, "ground_state": {"method": "r²SCAN+rVV10", "program": "our DFT code", "energy_above_hull_meV_per_atom": 0, "magnetic_order": "ferromagnetic", "kind_of_order_is_decided_in_this_method": false}, "notes_on_the_results": {"notes": ["The remaining notes are on the crystal's structure and ground state.", "The magnetic order is undecided, since the lowest states are too close to rank with confidence.", "r²SCAN+rVV10 can choose the wrong magnetic order in a metal."]}, "run_times": {"this_property": ["Our DFT code, r²SCAN+rVV10 single point with Bader charges (8 atoms, 512 k-points, spin-polarised): 94 s on 16 vCPUs (Intel Xeon)."]}}